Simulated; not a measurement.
{"formula": "Ca4PbBiF", "space_group": "Cmcm", "property": "Bader charges", "method": {"name": "r²SCAN+rVV10, with Bader's analysis of the density", "program": "our DFT code", "known_error": "In our tests on over 100 crystals, our DFT code's and VASP's mean charges of an element differed by 0.01 e in the median, and by about 0.3 e at most, in perchlorates, where our DFT code's match a calculation with all the electrons."}, "notes": ["A Bader charge is not an oxidation state: in a salt it's usually smaller, and in an alloy it also counts how the atoms share the space.", "Our own script averages the atoms' charges, and gives any maximum of the density on a bond between two like atoms of a non-metal or metalloid to those atoms.", "The values leave out spin–orbit coupling.", "The remaining notes are on the crystal's structure and ground state.", "The ground state's two gaps alone don't show whether spin–orbit coupling has inverted the bands.", "Without spin–orbit coupling, the gap in r²SCAN+rVV10 of a compound of Pb, Bi or Po can be far wider than the real one, as it is in PbTe and Bi₂Te₃.", "With spin–orbit coupling a gap in r²SCAN+rVV10 is usually too narrow, unless the bands are inverted, so it needn't be nearer the real one than the gap without."], "values": {"mean_charges_e": {"Ca": 1.38, "Pb": -2.49, "Bi": -2.11, "F": -0.93}, "mean_basin_volumes_Å3": {"Ca": 15.6, "Pb": 58.3, "Bi": 56.5, "F": 14.6}}, "structure": {"cell": {"a": 6.693, "b": 17.161, "c": 6.678}, "sites": [["Ca", "4c", 0, 0.0661, 0.25], ["Ca", "4c", 0, 0.4248, 0.25], ["Ca", "8d", 0.25, 0.25, 0], ["Pb", "4c", 0, 0.8816, 0.25], ["Bi", "4c", 0, 0.6146, 0.25], ["F", "4c", 0, 0.2587, 0.25]], "relaxed_in": "r²SCAN+rVV10", "starting_structure": "a calculated one from the Alexandria database"}, "ground_state": {"method": "r²SCAN+rVV10", "program": "our DFT code", "energy_above_hull_meV_per_atom": 33, "magnetic_order": "none"}, "run_times": {"this_property": ["Our DFT code, r²SCAN+rVV10 single point with Bader charges (14 atoms, 120 k-points): 14 s on 16 vCPUs (Intel Xeon)."]}}